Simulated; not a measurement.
{"formula": "FeIBr", "space_group": "P-1", "property": "Bader charges", "method": {"name": "r²SCAN+U+rVV10 (U = 2.5 eV on Fe), with Bader's analysis of the density", "program": "our DFT code", "known_error": "In our tests on over 100 crystals, our DFT code's and VASP's mean charges of an element differed by 0.01 e in the median, and by about 0.3 e at most, in perchlorates, where our DFT code's match a calculation with all the electrons."}, "notes": ["A Bader charge is not an oxidation state: in a salt it's usually smaller, and in an alloy it also counts how the atoms share the space.", "Our own script averages the atoms' charges, and gives any maximum of the density on a bond between two like atoms of a non-metal or metalloid to those atoms.", "The values leave out spin–orbit coupling.", "The remaining notes are on the crystal's structure and ground state.", "In our tests on five chlorides and bromides, the gap in r²SCAN with a U was up to 1.5 eV too narrow.", "r²SCAN+U+rVV10 can choose the wrong magnetic order, or give one to a crystal that really has none.", "With a U, an order of the d orbitals can distort a crystal far more than it really does."], "values": {"mean_charges_e": {"Fe": 1.12, "I": -0.5, "Br": -0.62}, "mean_basin_volumes_Å3": {"Fe": 14.8, "I": 46.6, "Br": 37.9}}, "structure": {"cell": {"a": 4.078, "b": 7.26, "c": 7.884, "alpha": 117.21, "beta": 103.59, "gamma": 91.53}, "sites": [["Fe", "2i", 0.0784, 0.2603, 0.1549], ["I", "2i", 0.1436, 0.9473, 0.2411], ["Br", "2i", 0.357, 0.5192, 0.7284]], "relaxed_in": "r²SCAN+U+rVV10 (U = 2.5 eV on Fe)", "starting_structure": "a calculated one from the Alexandria database"}, "ground_state": {"method": "r²SCAN+U+rVV10", "program": "our DFT code", "energy_above_hull_meV_per_atom": 76, "magnetic_order": "antiferromagnetic"}, "notes_on_the_results": {"notes": ["The remaining notes are on the crystal's structure and ground state.", "The crystal's relaxation began in space group C2/m with 6 atoms in the primitive cell, and didn't keep that symmetry."]}, "run_times": {"this_property": ["Our DFT code, r²SCAN+U+rVV10 single point with Bader charges (12 atoms, 120 k-points, spin-polarised): 97 s on 16 vCPUs (Intel Xeon)."]}}